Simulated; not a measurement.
{"formula": "PbRu(PO4)2", "space_group": "C2/m", "property": "orbital make-up of the electronic states", "method": {"name": "r²SCAN, with Löwdin's projections of the states", "program": "our DFT code", "known_error": "In our tests on 61 crystals, our DFT code and VASP agreed within 0.05 eV on a centre and 1 point on a share nine times in ten, but another choice of orbitals often changes a share by 10 to 60% of itself, and typically moves a centre by 0.1 eV, or by 0.3 for an early metal's d and 0.7 for a metal's p."}, "notes": ["Our DFT code projects the states on free atoms' orbitals, made orthogonal by Löwdin's method, and our own script averages over energy, so counts and shares are approximate.", "A shell's centre is the mean energy of the middle 80% of its filled states, over all its element's atoms, and its marks are the means around their 10% and 90% points. Its count includes its share of the bonds, so a formally empty shell has one too.", "What a shell has below the lowest energy that is counted, as in the 2s bands of N, O and F, is left out, so its count can be short.", "Energies are from the valence-band top, and states are counted down to −12 eV, or −17 for Pb 6s. A shell may have gaps between its marks, so its centre is a mean and needn't be a level. Weight in a distant band can pull a mark far out, and the centre too.", "The shares of the highest filled and the lowest empty state are means over any states that are degenerate with them. Those within 0.3 eV can differ, since a flatter band nearby can outweigh that state.", "The rest of the states lies in shells that aren't named, such as most elements' outer s, or in no orbital, as between the atoms. Most metals' empty p shells aren't projected on, so their neighbours' counts and shares take in part of that weight.", "These states are calculated without spin–orbit coupling, which would split Pb 6p.", "The remaining notes are on the crystal's structure and ground state.", "The magnetic orders were compared without spin–orbit coupling, which is strong on Ru, and can change which is lowest.", "r²SCAN can choose the wrong magnetic order, or give one to a crystal that really has none."], "caution": "The crystal's structure or ground state is in some doubt; see the notes after the results.", "values": {"filled_shells": {"Pb 6s": {"electrons_per_atom": 1.9, "centre_eV": -6.21, "lower_mark_eV": -8.6, "upper_mark_eV": -2.1}, "Pb 6p": {"electrons_per_atom": 0.7, "centre_eV": -4.78, "lower_mark_eV": -7.5, "upper_mark_eV": -2.3}, "Ru 4d": {"electrons_per_atom": 5.9, "centre_eV": -3.68, "lower_mark_eV": -8.4, "upper_mark_eV": -0.4}, "P 3p": {"electrons_per_atom": 1.0, "centre_eV": -6.54, "lower_mark_eV": -8.3, "upper_mark_eV": -3.5}, "O 2p": {"electrons_per_atom": 5.0, "centre_eV": -4.44, "lower_mark_eV": -8.2, "upper_mark_eV": -1.9}}, "shares_within_0.3_eV_of_the_valence_band_top_percent": {"Ru 4d": 67, "O 2p": 26, "Pb 6s": 2, "Pb 6p": 1, "P 3p": 1, "the rest": 3}, "shares_within_0.3_eV_of_the_conduction_band_bottom_percent": {"Ru 4d": 70, "O 2p": 26, "P 3p": 1, "Pb 6p": 1, "the rest": 2}, "shares_of_the_highest_filled_state_percent": {"Ru 4d": 65, "O 2p": 29, "Pb 6s": 2, "P 3p": 1, "the rest": 3}, "shares_of_the_lowest_empty_state_percent": {"Ru 4d": 72, "O 2p": 21, "Pb 6p": 2, "P 3p": 2, "the rest": 3}}, "structure": {"cell": {"a": 8.007, "b": 5.231, "c": 7.479, "beta": 93.98}, "sites": [["Pb", "2a", 0, 0, 0], ["Ru", "2c", 0, 0, 0.5], ["P", "4i", 0.3682, 0, 0.7107], ["O", "4i", 0.2408, 0, 0.5472], ["O", "4i", 0.3025, 0, 0.8947], ["O", "8j", 0.02, 0.2573, 0.3046]], "relaxed_in": "r²SCAN", "starting_structure": "a calculated one from the Open Quantum Materials Database"}, "ground_state": {"method": "r²SCAN", "program": "our DFT code", "energy_above_hull_meV_per_atom": 4, "magnetic_order": "antiferromagnetic"}, "notes_on_the_results": {"notes": ["The remaining notes are on the crystal's structure and ground state.", "Without a U, the gap in r²SCAN of a compound with moments on an open d shell can be several times too narrow."]}, "run_times": {"this_property": ["Our DFT code, r²SCAN single point with density of states (24 atoms, 96 k-points, 672-point k-mesh for the density of states, spin-polarised): 4.3 min on 16 vCPUs (Intel Xeon)."]}}